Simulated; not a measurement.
{"material": "amorphous SiO₂/largely crystalline HfO₂ with an oxide layer of 75% Ta and 25% Mg", "family": "dipole layers between amorphous silica and largely crystalline hafnia", "design": {"dopant": "Mg", "codopant": "Ta", "share": 75}, "added_cations_1e14_per_cm2": {"Mg": 1.81, "Ta": 5.44}, "method": "Learned potentials made this structure. NEP89 quenched the two films, and PET-MAD relaxed them, and then, with every mass set to 25 u, melted the middle of the stack at 5000 K, held it at 3200 K for 4.5 ps, cooled it to 1400 K in 9 ps and then to 100 K, and relaxed it. r²SCAN at 500 eV (PAW, Γ point, dipole correction) then relaxed it for up to 12 steps, towards 0.12 eV/Å. Atoms tagged 0 stayed where the potentials put them, and those tagged 2 moved as one body. The undoped stacks' and crystalline oxides' values were calculated beforehand in the DFT code, with the same PAW files. A threshold shift is the vacuum step of a blank, which is the same stack with a layer of HfO₂, less this stack's.", "check_against_measurements": "This method missed its check: for six elements, differences between mean shifts were 0.32 V off, where 0.25 was allowed and predicting no change gives 0.44. That supports a large change's direction, and not its size. The other quantities are unchecked.", "limits": "There is no silicon channel, gate metal or fixed charge, and the layer was put at the interface by hand. The potentials have no explicit long-range electrostatics. PET-MAD's energies favour large dipoles more than r²SCAN's do, so it probably exaggerates differences between layers. The slab's free faces can set its gap. The melt's height is fixed by an assumed volume for each oxide, which the added thickness mostly repeats.", "note": "This is one small glass. Its step scatters from glass to glass by 0.6 to 1.2 V, depending on the layer, so only the mean of many is a prediction. A state's shares are as the DFT code divides it among the atoms, and another division would give other shares.", "zero_of_the_shifts": "The blank only adds HfO₂ to HfO₂, which should shift nothing, yet its vacuum step lies 0.26 ± 0.05 V from that of the stack with no layer, for an unknown cause. So the zero of these shifts is unsure by about that much, and those from the blank were mostly more negative than the measured ones. This layer's mean shift is negative from the blank and positive from the stack with no layer, so the calculation doesn't show which way it moves a threshold.", "threshold_shift_of_all_cells_V": {"mean": -0.148, "standard_error": 0.067, "cells": 127, "mean_from_the_stack_with_no_layer": 0.116}, "r2SCAN": {"vacuum_step_hafnia_less_silica_eV": -0.833, "slab_gap_eV": 3.582, "highest_filled_state_shares": {"O": 0.95, "Si": 0.0, "Hf": 0.05, "Ta": 0.0, "Mg": 0.0}, "lowest_empty_state_shares": {"O": 0.38, "Si": 0.0, "Hf": 0.15, "Ta": 0.47, "Mg": 0.01}, "threshold_shift_V": -1.166, "largest_force_left_eV_per_angstrom": 0.107, "dopants": {"Mg": {"effective_coordination_number": 5.05, "oxygen_bond_angstrom": 2.1, "share_of_its_oxygens_on_Si": 0.09, "share_of_its_oxygens_on_Hf": 0.73}, "Ta": {"effective_coordination_number": 4.7, "oxygen_bond_angstrom": 1.927, "share_of_its_oxygens_on_Si": 0.13, "share_of_its_oxygens_on_Hf": 0.57}}, "Si_O_Si_bridges": 46, "oxygens_on_one_Si": 4, "O_O_bonds": 0}, "HSE06_on_that_structure": {"vacuum_step_hafnia_less_silica_eV": -0.893, "slab_gap_eV": 4.647}, "structure_from_the_learned_potentials": {"cell_angstrom": [10.5, 10.5, 29.0], "elements": "O O O O Si O O Si O O O Si O O Si O O Si O O O O O O O O O O Si O Si O Si O O Si O Si O O O O Si O Si O O Si O O Si Si Si O O Si O O O O O Si Si O Si Si O Si Si Si O O O O O O O O O O O Hf Hf O Hf Hf O O O O O O O O O O O O O Hf O Hf O Hf O O O Hf O O O O Hf O O O O O Hf O Hf O Hf Hf Hf Hf Hf Hf Hf Hf O O O Hf Hf O O Hf O O O Hf O Hf O O Ta O Mg Ta Ta O O O O O O O O O O Mg O O O Ta Ta Ta O", "tags": "1011110101001111001100110100100110001000100101010101011100000001010010011121111122212121112221212222221212111222111122121121111121221222222211121111111111111111111111111", "positions_angstrom": [[1.382, 1.849, 9.89], [8.316, 8.392, 5.353], [4.531, 6.253, 12.312], [1.692, 0.533, 12.099], [1.728, 2.006, 11.483], [9.286, 5.244, 12.108], [6.318, 6.711, 5.174], [4.73, 2.455, 11.33], [1.421, 1.264, 5.428], [5.945, 10.15, 10.513], [6.534, 1.057, 5.853], [5.37, 5.598, 5.866], [3.594, 9.831, 9.921], [4.453, 5.488, 9.674], [8.658, 9.176, 11.43], [0.733, 3.226, 11.901], [9.181, 1.003, 5.494], [1.27, 0.757, 8.725], [5.281, 9.72, 13.219], [8.88, 2.878, 12.71], [0.269, 9.429, 5.629], [5.67, 9.144, 5.661], [8.434, 7.695, 12.045], [2.991, 7.458, 8.928], [2.613, 5.385, 7.469], [5.384, 3.901, 11.44], [7.86, 4.992, 8.03], [8.038, 2.604, 7.211], [5.287, 5.46, 11.078], [3.978, 0.631, 5.629], [2.709, 4.539, 6.085], [9.124, 6.31, 9.812], [2.427, 8.736, 9.801], [3.137, 3.019, 6.382], [5.168, 0.045, 7.926], [8.206, 8.943, 8.253], [1.223, 9.679, 9.202], [0.126, 0.5, 6.012], [1.202, 4.577, 5.493], [2.591, 0.856, 7.798], [3.207, 2.592, 11.929], [9.595, 8.329, 7.675], [6.825, 8.054, 5.936], [6.817, 5.956, 10.998], [2.78, 1.459, 6.297], [4.632, 1.797, 9.849], [8.992, 4.563, 5.691], [8.382, 6.306, 11.262], [10.44, 6.802, 5.7], [5.694, 1.552, 12.254], [10.389, 5.257, 6.173], [1.14, 9.508, 12.325], [3.793, 6.082, 8.31], [10.154, 9.622, 11.701], [9.416, 3.735, 9.99], [6.154, 0.005, 12.088], [3.939, 5.173, 5.197], [8.042, 10.459, 7.688], [7.034, 8.044, 7.564], [0.086, 0.824, 7.624], [4.993, 6.322, 7.267], [9.786, 8.22, 6.059], [7.77, 4.099, 6.681], [8.302, 9.057, 9.85], [9.235, 4.966, 8.9], [4.833, 0.211, 9.478], [6.305, 4.276, 6.022], [5.329, 0.082, 6.303], [9.722, 3.751, 11.612], [7.97, 1.132, 6.576], [10.423, 5.112, 7.808], [1.968, 8.439, 11.353], [7.034, 3.687, 19.671], [6.207, 10.123, 16.094], [5.705, 7.028, 23.772], [9.816, 6.994, 20.18], [4.422, 3.63, 20.047], [4.745, 1.959, 17.88], [1.979, 10.498, 19.93], [7.218, 3.612, 16.885], [8.468, 1.776, 22.009], [1.748, 8.773, 23.398], [4.334, 0.024, 22.298], [1.874, 3.527, 19.758], [9.582, 3.526, 22.298], [5.668, 5.281, 19.705], [5.746, 5.271, 21.816], [9.522, 5.202, 18.277], [7.535, 1.32, 18.159], [4.931, 4.942, 17.704], [8.147, 7.022, 23.824], [2.895, 0.024, 23.822], [3.219, 5.274, 22.01], [7.046, 6.799, 19.726], [0.454, 7.026, 23.77], [1.823, 6.881, 19.896], [5.705, 3.524, 23.773], [0.498, 8.772, 21.813], [2.896, 3.524, 23.826], [1.747, 5.274, 23.398], [8.147, 0.023, 23.822], [7.0, 8.773, 23.399], [4.779, 1.43, 15.001], [1.748, 1.772, 23.398], [10.147, 4.756, 15.108], [0.496, 5.274, 21.812], [9.841, 3.444, 20.193], [3.434, 10.392, 18.396], [4.609, 6.988, 20.188], [3.218, 1.775, 22.009], [8.47, 8.773, 22.009], [8.467, 5.275, 22.008], [5.798, 8.625, 19.656], [2.325, 3.507, 16.172], [7.409, 4.765, 14.611], [4.751, 8.94, 18.077], [8.146, 3.525, 23.825], [5.746, 1.766, 21.816], [1.64, 8.918, 15.859], [0.495, 1.765, 21.814], [3.236, 3.562, 18.205], [2.077, 8.926, 17.962], [6.998, 1.772, 23.4], [0.964, 8.591, 19.671], [6.315, 1.676, 16.53], [0.668, 5.292, 19.666], [0.862, 1.749, 19.768], [8.584, 7.142, 18.532], [4.333, 3.525, 22.302], [8.582, 3.362, 18.525], [2.896, 7.024, 23.823], [5.746, 8.772, 21.815], [4.797, 0.038, 20.075], [9.584, 0.025, 22.297], [6.999, 5.274, 23.4], [3.218, 8.774, 22.008], [0.455, 3.526, 23.768], [4.334, 7.026, 22.299], [5.706, 0.025, 23.771], [0.455, 0.024, 23.77], [1.186, 9.128, 13.877], [9.1, 10.419, 18.242], [2.155, 1.696, 17.967], [9.584, 7.025, 22.296], [7.609, 9.1, 18.743], [9.945, 2.452, 15.71], [4.154, 6.4, 14.177], [7.513, 1.969, 14.921], [3.472, 2.898, 14.614], [1.068, 1.689, 16.165], [4.718, 10.007, 15.051], [0.304, 10.426, 16.442], [3.57, 8.205, 14.85], [0.855, 7.125, 16.17], [1.749, 5.127, 17.838], [3.172, 10.333, 16.205], [4.658, 4.612, 14.867], [9.843, 0.063, 20.061], [7.38, 6.393, 17.06], [10.009, 8.577, 18.163], [7.726, 10.208, 12.264], [5.736, 1.983, 19.782], [10.069, 1.854, 18.19], [1.886, 1.614, 14.574], [5.708, 6.857, 15.128], [6.268, 5.263, 16.138], [8.653, 3.366, 14.535], [1.195, 5.313, 15.937], [2.386, 5.716, 14.499]]}, "structure_after_r2SCAN": {"cell_angstrom": [10.5, 10.5, 29.0], "elements": "O O O O Si O O Si O O O Si O O Si O O Si O O O O O O O O O O Si O Si O Si O O Si O Si O O O O Si O Si O O Si O O Si Si Si O O Si O O O O O Si Si O Si Si O Si Si Si O O O O O O O O O O O Hf Hf O Hf Hf O O O O O O O O O O O O O Hf O Hf O Hf O O O Hf O O O O Hf O O O O O Hf O Hf O Hf Hf Hf Hf Hf Hf Hf Hf O O O Hf Hf O O Hf O O O Hf O Hf O O Ta O Mg Ta Ta O O O O O O O O O O Mg O O O Ta Ta Ta O", "tags": "1011110101001111001100110100100110001000100101010101011100000001010010011121111122212121112221212222221212111222111122121121111121221222222211121111111111111111111111111", "positions_angstrom": [[1.371, 1.855, 9.878], [8.316, 8.392, 5.353], [4.386, 6.106, 12.129], [1.742, 0.328, 11.874], [1.659, 1.883, 11.491], [9.221, 5.075, 12.094], [6.318, 6.711, 5.174], [4.646, 2.356, 11.334], [1.421, 1.264, 5.428], [5.956, 10.155, 10.419], [6.534, 1.057, 5.853], [5.37, 5.598, 5.866], [3.598, 9.717, 9.93], [4.47, 5.383, 9.596], [8.57, 9.079, 11.424], [0.615, 3.044, 11.945], [9.181, 1.003, 5.494], [1.27, 0.757, 8.725], [5.024, 9.485, 12.945], [8.674, 2.631, 12.444], [0.269, 9.429, 5.629], [5.67, 9.144, 5.661], [8.472, 7.59, 12.054], [2.994, 7.426, 8.889], [2.613, 5.385, 7.469], [5.353, 3.776, 11.368], [7.86, 4.992, 8.03], [8.038, 2.604, 7.211], [5.278, 5.332, 10.997], [3.978, 0.631, 5.629], [2.709, 4.539, 6.085], [9.133, 6.271, 9.847], [2.391, 8.68, 9.744], [3.137, 3.019, 6.382], [5.168, 0.045, 7.926], [8.206, 8.943, 8.253], [1.233, 9.669, 9.145], [0.126, 0.5, 6.012], [1.202, 4.577, 5.493], [2.591, 0.856, 7.798], [3.13, 2.502, 12.001], [9.595, 8.329, 7.675], [6.825, 8.054, 5.936], [6.795, 5.871, 10.99], [2.78, 1.459, 6.297], [4.47, 1.726, 9.856], [8.992, 4.563, 5.691], [8.368, 6.196, 11.284], [10.44, 6.802, 5.7], [5.574, 1.411, 12.242], [10.389, 5.257, 6.173], [1.022, 9.384, 12.155], [3.793, 6.082, 8.31], [10.038, 9.664, 11.575], [9.42, 3.681, 9.92], [6.037, -0.13, 12.024], [3.939, 5.173, 5.197], [8.042, 10.459, 7.688], [7.034, 8.044, 7.564], [0.086, 0.824, 7.624], [4.993, 6.322, 7.267], [9.786, 8.22, 6.059], [7.77, 4.099, 6.681], [8.212, 8.965, 9.848], [9.235, 4.966, 8.9], [4.773, 0.167, 9.456], [6.305, 4.276, 6.022], [5.329, 0.082, 6.303], [9.629, 3.594, 11.55], [7.97, 1.132, 6.576], [10.423, 5.112, 7.808], [1.82, 8.276, 11.219], [6.819, 3.245, 19.211], [5.915, 9.736, 15.743], [5.477, 6.57, 23.365], [9.581, 6.549, 19.771], [4.201, 3.185, 19.653], [4.51, 1.497, 17.541], [1.757, 10.075, 19.566], [7.124, 3.177, 16.386], [8.24, 1.318, 21.602], [1.52, 8.315, 22.991], [4.106, -0.434, 21.892], [1.645, 3.099, 19.388], [9.353, 3.068, 21.892], [5.458, 4.833, 19.312], [5.518, 4.813, 21.409], [9.356, 4.758, 17.863], [7.308, 0.89, 17.766], [4.786, 4.465, 17.305], [7.919, 6.564, 23.417], [2.667, -0.434, 23.416], [2.99, 4.816, 21.603], [6.824, 6.337, 19.255], [0.226, 6.568, 23.363], [1.59, 6.464, 19.553], [5.477, 3.066, 23.366], [0.269, 8.314, 21.406], [2.667, 3.066, 23.419], [1.519, 4.816, 22.991], [7.918, -0.435, 23.415], [6.772, 8.315, 22.992], [4.474, 1.083, 14.749], [1.52, 1.314, 22.991], [9.826, 4.312, 14.89], [0.268, 4.816, 21.405], [9.613, 2.996, 19.791], [3.214, 9.994, 18.055], [4.392, 6.536, 19.766], [2.99, 1.317, 21.602], [8.242, 8.315, 21.602], [8.239, 4.817, 21.601], [5.57, 8.169, 19.228], [2.056, 3.091, 15.837], [7.093, 4.373, 14.17], [4.514, 8.531, 17.657], [7.918, 3.067, 23.419], [5.518, 1.308, 21.409], [1.338, 8.486, 15.625], [0.267, 1.307, 21.407], [3.002, 3.127, 17.849], [1.883, 8.482, 17.629], [6.77, 1.314, 22.993], [0.725, 8.165, 19.305], [6.076, 1.26, 16.17], [0.462, 4.87, 19.29], [0.627, 1.317, 19.382], [8.386, 6.709, 18.104], [4.104, 3.067, 21.895], [8.398, 2.93, 18.115], [2.667, 6.565, 23.416], [5.518, 8.314, 21.409], [4.581, -0.424, 19.686], [9.356, -0.433, 21.89], [6.77, 4.816, 22.993], [2.99, 8.316, 21.602], [0.227, 3.068, 23.361], [4.105, 6.568, 21.892], [5.477, -0.433, 23.365], [0.226, -0.434, 23.363], [0.985, 8.927, 13.671], [8.882, 9.98, 17.82], [1.919, 1.289, 17.623], [9.356, 6.566, 21.89], [7.389, 8.646, 18.319], [9.72, 1.963, 15.326], [3.852, 6.06, 13.939], [7.252, 1.454, 14.519], [3.21, 2.573, 14.245], [0.858, 1.244, 15.795], [4.387, 9.656, 14.762], [0.007, 10.003, 16.132], [3.264, 7.849, 14.615], [0.516, 6.693, 15.834], [1.595, 4.756, 17.496], [2.802, 10.032, 15.877], [4.394, 4.262, 14.526], [9.617, -0.393, 19.65], [7.269, 5.955, 16.588], [9.805, 8.141, 17.762], [7.577, 10.012, 12.295], [5.544, 1.542, 19.381], [9.843, 1.421, 17.802], [1.621, 1.294, 14.182], [5.385, 6.513, 14.926], [6.056, 4.876, 15.738], [8.331, 2.938, 14.301], [0.904, 4.892, 15.639], [2.086, 5.323, 14.196]]}, "run_times": ["melt and quench of 2 cells with the learned potential PET-MAD, 64 runs (169 atoms): 2,224 to 4,476 s each on 4 vCPUs (AMD EPYC, Intel Xeon).", "r²SCAN relaxation, 128 runs (169 atoms): 119 to 1,225 s each on 16 vCPUs (AMD EPYC, Intel Xeon).", "HSE06 single point, 4 runs (169 atoms): 440 to 830 s each on 16 vCPUs (AMD EPYC, Intel Xeon)."]}